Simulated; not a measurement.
{"formula": "Na3FeS3", "space_group": "P2_1/c", "property": "relaxed structure and formation energy", "method": {"name": "r²SCAN", "program": "dft", "known_error": "On compounds other than oxides and halides in our tests, it missed measured formation enthalpies by 0.06 eV per atom and volumes by 1.6% on average. Its competing phases and elements may have used one too. Put on one zero, their energies agreed within 0.13 meV per atom in nine of ten, but about one magnetic run in fifty ended in another state."}, "notes": ["A learned potential took the relaxation's first steps, and DFT finished it. No distortion of lower symmetry was looked for, except any that an order of spins or orbitals brings, so the crystal may be unstable against one.", "The hull is built from a list of measured and predicted phases of these elements, in the same method. Most of those were relaxed by a learned potential and then loosely by DFT, which in a few left the potential's cell as it was.", "In our tests the cohesive energies of 22 transition metals missed by 0.4 eV per atom on average, and a compound carries its elements' errors in proportion.", "A label such as Na1 counts that element's sites, in the structure's order.", "The formation energy is relative to bcc Na, ferromagnetic bcc Fe and orthorhombic S₈.", "r²SCAN can choose the wrong magnetic order, or give one to a crystal that really has none."], "caution": "Some of these results are doubtful; see the notes after them.", "structure": {"cell": {"a": 7.116, "b": 6.855, "c": 14.441, "beta": 119.91}, "sites": [["Na", "4e", 0.0563, 0.018, 0.2829], ["Na", "4e", 0.2732, 0.5127, 0.614], ["Na", "4e", 0.3061, 0.0129, 0.596], ["Fe", "4e", 0.3445, 0.6315, 0.4227], ["S", "4e", 0.0544, 0.7486, 0.4263], ["S", "4e", 0.3455, 0.7296, 0.2748], ["S", "4e", 0.3438, 0.2015, 0.9271]], "relaxed_in": "r²SCAN", "before_relaxation": {"source": "a calculated one from the Materials Project", "space_group": "P2_1/c", "cell": {"a": 7.104, "b": 6.83, "c": 14.41, "beta": 118.78}, "sites": [["Na", "4e", 0.063, 0.027, 0.2856], ["Na", "4e", 0.2787, 0.5137, 0.6112], ["Na", "4e", 0.3097, 0.0131, 0.5936], ["Fe", "4e", 0.3335, 0.6386, 0.4174], ["S", "4e", 0.0452, 0.7498, 0.4235], ["S", "4e", 0.3424, 0.7318, 0.2715], ["S", "4e", 0.3531, 0.2047, 0.9299]]}}, "values": {"formation_energy_eV_per_atom": -1.118, "energy_above_hull_meV_per_atom": 0, "cohesive_energy_eV_per_atom": 3.51, "band_gap_eV": 1.57, "gap_is_direct": false, "least_direct_gap_eV": 1.63, "density_g_per_cm3": 2.4, "volume_Å3_per_atom": 21.81, "magnetic_order": "antiferromagnetic", "kind_of_order_is_decided_in_this_method": true, "net_moment_μB_per_formula_unit": 0.0, "dimensions_of_bonding": 3, "is_polar": false, "nearest_neighbours_Å": {"Fe–S": 2.24, "Na–S": 2.75}, "neighbours": {"Na1": "6 S at 2.78 to 3.31 Å and 1 Fe at 3.02 Å [NaS₆ octahedron, uneven bonds, angles 70 to 103°]", "Na2": "6 S (4 at 2.75 to 2.89 and 2 at 3.32 to 3.33 Å) and 2 Fe at 3.16 and 3.18 Å [NaS₆ octahedron, uneven bonds, angles 64 to 112°]", "Na3": "6 S at 2.85 to 3.42 Å [NaS₆ octahedron, uneven bonds, angles 72 to 99°]", "Fe": "4 S (2 at 2.24, 1 at 2.25 and 1 at 2.28 Å) and 1 Fe at 2.87 Å [FeS₄ tetrahedron, angles 102 to 113°]", "S1 and S2": "1 Fe at 2.24 Å and 6 Na at 2.75 to 3.14 Å", "S3": "2 Fe at 2.25 and 2.28 Å (78° apart) and 6 Na (1 at 2.82 and 5 at 3.24 to 3.42 Å)"}, "shortest_distances_of_other_pairs_Å": {"Na–Na": 3.45}, "lowest_mixture_of_other_formulas": [{"formula": "Na5FeS4", "space_group": "Pbca", "share_of_atoms": 0.571, "formation_energy_eV_per_atom": -1.158, "structure_is_from": "the Materials Project"}, {"formula": "Na3Fe2S4", "space_group": "Pnma", "share_of_atoms": 0.386, "formation_energy_eV_per_atom": -1.039, "structure_is_from": "the Materials Project"}, {"formula": "NaS2", "space_group": "I-42d", "share_of_atoms": 0.043, "formation_energy_eV_per_atom": -0.709, "structure_is_from": "the Materials Project"}], "energy_above_that_mixture_meV_per_atom": -26}, "measured": ["Measured: volume 22.30 Å³/atom (diffraction)."], "notes_on_the_results": {"notes": ["Through its 6 S, Na1 shares faces with 2 Na and 1 Fe, edges with 6 Na and 1 Fe, and corners with 12 Na (Na–S–Na 109 to 154°) and 3 Fe. Through its 6 S, Na2 shares faces with 2 Na and 2 Fe, edges with 6 Na, and corners with 12 Na (Na–S–Na 109 to 152°) and 2 Fe. Through its 6 S, Na3 shares faces with 2 Na, edges with 6 Na and 2 Fe, and corners with 12 Na (Na–S–Na 113 to 154°) and 4 Fe. Through its 4 S, Fe shares faces with 3 Na, edges with 3 Na and 1 Fe, and corners with 9 Na.", "Another structure of this formula, one built by analogy with a form of Rb₃FeS₃, in space group Cmce, lies 11 meV per atom above the crystal.", "The relaxed crystal is itself among the listed phases, one from the Materials Project, and the Materials Project or the COD lists a sample in its space group.", "The band gap is indirect, from the zone-boundary point k = (0, 0, 0.5) to the zone-boundary point k = (0.5, 0.5, −1). The least direct gap lies at a point near k = (0, 0.2, 0.5). Here k is in the reciprocal axes of the conventional cell.", "Without a U, the gap in r²SCAN of a compound with moments on an open d shell can be several times too narrow."]}, "run_times": {"relaxation_and_ground_state": ["The learned potential PET-OMat, first guess at the structure, which DFT may not use (28 atoms): 13 s on 4 vCPUs (AMD EPYC).", "r²SCAN single point, 20 runs: from 10 s (28 atoms, 18 k-points, spin-polarised) to 46 s (28 atoms, 64 k-points, spin-polarised) on 16 vCPUs (AMD EPYC), summing to 7.3 min.", "r²SCAN relaxation, 2 runs (28 atoms, spin-polarised): 30 s (18 k-points, 5 steps) and 31 s (36 k-points, 6 steps) on 16 vCPUs (AMD EPYC).", "r²SCAN single point with band energies, 3 runs (28 atoms, 64 k-points, spin-polarised): from 49 s (bands at 10 k-points) to 1.9 min (bands at 66 k-points) on 16 vCPUs (AMD EPYC), summing to 3.9 min.", "Together these used 3.3 vCPU-hours."]}}